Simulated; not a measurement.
{"formula": "MgPdAuGa", "space_group": "Pmmm", "property": "plasma frequency and Fermi velocity", "method": {"name": "r²SCAN", "program": "The DFT code and BoltzTraP2 26.3.1", "known_error": "In our tests on 28 metals, its plasma frequencies missed the measured ones by 13% in the median and were mostly too high, most of all in the magnets Fe and FeSn, at 1.7 and 2.6 times the measured."}, "notes": ["BoltzTraP2 interpolated the bands from 3542 irreducible k-points. The sums over the Fermi surface are at 300 K, without spin–orbit coupling. The plasma frequency is Drude's, unscreened. All electrons are taken to have one mean free path λ, which isn't calculated. Correlations that make electrons heavier are left out."], "values": {"plasma_frequency_eV": 8.02, "rms_fermi_velocity_1e5_m_per_s": 11.8, "resistivity_times_mean_free_path_1e-16_ohm_m2": 9.15, "lowest_plasma_frequency_eV": 7.42, "highest_plasma_frequency_eV": 8.55, "resistivity_times_mean_free_path_along_best_axis_1e-16_ohm_m2": 8.56, "resistivity_times_mean_free_path_along_worst_axis_1e-16_ohm_m2": 10.2}, "structure": {"cell": {"a": 3.44, "b": 4.28, "c": 4.313}, "sites": [["Mg", "1a", 0, 0, 0], ["Pd", "1d", 0.5, 0, 0.5], ["Au", "1f", 0.5, 0.5, 0], ["Ga", "1g", 0, 0.5, 0.5]], "relaxed_in": "r²SCAN", "starting_structure": "a calculated one from the Alexandria database"}, "ground_state": {"method": "r²SCAN", "program": "dft", "energy_above_hull_meV_per_atom": 99, "magnetic_order": "none"}, "notes_on_the_results": {"notes": ["The plasma frequency is 8.55 eV along a, 8.06 along c and 7.42 along b, with a root mean square of 8.02. On their own k-mesh, these sums have 0.28 states per eV and atom at the Fermi level.", "The resistivity times λ is 8.56 × 10⁻¹⁶ Ω m² along a, 8.82 along c and 10.2 along b, with a harmonic mean of 9.15."]}, "run_times": {"this_property": ["r²SCAN single point with band energies, 5 runs (4 atoms, 686 k-points): from 17 s (bands at 504 k-points) to 22 s (bands at 320 k-points) on 4 vCPUs (Intel Xeon), summing to 98 s.", "r²SCAN single point with band energies, 3 runs (4 atoms, 686 k-points): from 8 s (bands at 1,280 k-points) to 12 s (bands at 1,771 k-points) on 16 vCPUs (Intel Xeon), summing to 30 s.", "BoltzTraP2, band interpolation and Boltzmann transport, 3 runs (4 atoms, 3 bands): from 7 s (200 irreducible k-points) to 9 s (1,280 irreducible k-points) on 4 vCPUs (AMD EPYC), summing to 23 s.", "BoltzTraP2, band interpolation and Boltzmann transport (4 atoms, 3 bands, 3,542 irreducible k-points): 48 s on 32 vCPUs (AMD EPYC).", "Together these used 42 vCPU-minutes."]}}